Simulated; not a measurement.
{"formula": "Ni2PdGe2", "space_group": "Immm", "property": "Bader charges", "method": {"name": "r²SCAN, with Bader's analysis of the density", "program": "our DFT code", "known_error": "In our tests on over 100 crystals, our DFT code's and VASP's mean charges of an element differed by 0.01 e in the median, and by about 0.3 e at most, in perchlorates, where our DFT code's match a calculation with all the electrons."}, "notes": ["A Bader charge is not an oxidation state: in a salt it's usually smaller, and in an alloy it also counts how the atoms share the space.", "Our own script averages the atoms' charges, and gives any maximum of the density on a bond between two like atoms of a non-metal or metalloid to those atoms.", "Electrons between the atoms, as in an electride, count as an atom's unless the density has a maximum there."], "values": {"mean_charges_e": {"Ni": -0.02, "Pd": -0.29, "Ge": 0.16}, "mean_basin_volumes_Å3": {"Ni": 11.3, "Pd": 16.7, "Ge": 14.0}}, "structure": {"cell": {"a": 2.805, "b": 3.686, "c": 13.058}, "sites": [["Ni", "4i", 0, 0, 0.1902], ["Pd", "2b", 0, 0.5, 0.5], ["Ge", "4i", 0, 0, 0.3704]], "relaxed_in": "r²SCAN", "starting_structure": "a calculated one from the Alexandria database"}, "ground_state": {"method": "r²SCAN", "program": "our DFT code", "energy_above_hull_meV_per_atom": 107, "magnetic_order": "none"}, "run_times": {"this_property": ["Our DFT code, r²SCAN single point with Bader charges (5 atoms, 1,280 k-points): 46 s on 4 vCPUs (Intel Xeon)."]}}